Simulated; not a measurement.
{"formula": "BaMgPt", "space_group": "P4/nmm", "property": "plasma frequency and Fermi velocity", "method": {"name": "r²SCAN", "program": "The DFT code and BoltzTraP2 26.3.1", "known_error": "In our tests on 28 metals, its plasma frequencies missed the measured ones by 13% in the median and were mostly too high, most of all in the magnets Fe and FeSn, at 1.7 and 2.6 times the measured."}, "notes": ["BoltzTraP2 interpolated the bands from 792 irreducible k-points. The sums over the Fermi surface are at 300 K, without spin–orbit coupling. The plasma frequency is Drude's, unscreened. All electrons are taken to have one mean free path λ, which isn't calculated. Correlations that make electrons heavier are left out."], "values": {"plasma_frequency_eV": 3.21, "rms_fermi_velocity_1e5_m_per_s": 6.29, "resistivity_times_mean_free_path_1e-16_ohm_m2": 31.4, "lowest_plasma_frequency_eV": 2.43, "highest_plasma_frequency_eV": 3.54, "resistivity_times_mean_free_path_along_best_axis_1e-16_ohm_m2": 26.7, "resistivity_times_mean_free_path_along_worst_axis_1e-16_ohm_m2": 48.6}, "structure": {"origin_choice": 2, "cell": {"a": 4.417, "c": 8.36}, "sites": [["Ba", "2c", 0.25, 0.25, 0.337], ["Mg", "2a", 0.75, 0.25, 0], ["Pt", "2c", 0.25, 0.25, 0.8069]], "relaxed_in": "r²SCAN", "starting_structure": "a calculated one from the Open Quantum Materials Database"}, "ground_state": {"method": "r²SCAN", "program": "dft", "energy_above_hull_meV_per_atom": 0, "magnetic_order": "none"}, "notes_on_the_results": {"notes": ["The plasma frequency is 3.54 eV in the ab plane and 2.43 along c, with a root mean square of 3.21. On their own k-mesh, these sums have 0.27 states per eV and atom at the Fermi level.", "The resistivity times λ is 26.7 × 10⁻¹⁶ Ω m² in the ab plane and 48.6 along c, with a harmonic mean of 31.4."]}, "run_times": {"this_property": ["r²SCAN single point with band energies, 2 runs (6 atoms, 294 k-points): 16 s (bands at 56 k-points) and 17 s (bands at 126 k-points) on 4 vCPUs (AMD EPYC).", "r²SCAN single point with band energies, 5 runs (6 atoms, 294 k-points): from 10 s (bands at 312 k-points) to 17 s (bands at 792 k-points) on 16 vCPUs (AMD EPYC), summing to 71 s.", "BoltzTraP2, band interpolation and Boltzmann transport, 4 runs (6 atoms, 5 bands): from 4 s (56 irreducible k-points) to 8 s (792 irreducible k-points) on 4 vCPUs (Intel Xeon), summing to 22 s.", "Together these used 23 vCPU-minutes."]}}